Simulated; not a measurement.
{"formula": "Hf4BiSbAs2", "space_group": "P-6m2", "property": "Mössbauer parameters", "of": {"nucleus": "121Sb"}, "method": {"name": "r²SCAN", "program": "dft", "known_error": "In our tests its isomer shifts missed 16 measured ones by 0.5 mm/s on average, and its quadrupole couplings missed 83 measured ones of various elements, three of them Sb's, by 10% in the median."}, "notes": ["The parameters are for atoms at rest. Velocities are for the γ ray of 37.13 keV. The coupling is eQVzz, for the ground level's tabulated quadrupole moment Q of −543 mb (Stone, IAEA, INDC(NDS)-0833, 2021).", "The isomer shift is against InSb, from the density at the nucleus by a straight line that is fitted to the measured shifts of 16 sites. In our tests that line put InSb itself at +0.47 mm/s, and not at zero. How well it ranks similar crystals hasn't been tested.", "Spin–orbit coupling is left out, which can move the gradients at and beside Hf, Bi and Sb. In our tests it moved some heavy elements' by next to nothing, and Bi's in Bi₂Se₃ by over half."], "values": {"sites": {"Sb": {"isomer_shift_mm_per_s": 1.75, "quadrupole_coupling_mm_per_s": 1.36, "Vzz_1e21_V_per_m2": -3.11, "asymmetry": 0, "Vzz_axis": "along c"}}}, "structure": {"cell": {"a": 3.92, "c": 13.238}, "sites": [["Hf", "2g", 0, 0, 0.3591], ["Hf", "2h", "1/3", "2/3", 0.1486], ["Bi", "1a", 0, 0, 0], ["Sb", "1d", "1/3", "2/3", 0.5], ["As", "2i", "2/3", "1/3", 0.253]], "relaxed_in": "r²SCAN", "starting_structure": "a calculated one from the Open Quantum Materials Database"}, "ground_state": {"method": "r²SCAN", "program": "dft", "energy_above_hull_meV_per_atom": 0, "magnetic_order": "none"}, "notes_on_the_results": {"notes": ["By Löwdin's projections, Sb's valence shell holds 1.50 s and 3.74 p electrons, of which the p orbital along the axis of Vzz holds 1.28 electrons, and the two across it 1.23 each on average. These counts move charge from anions to cations, so they compare only between sites with like neighbours, and to about 0.03 electron. In our tests an imbalance of under 0.2 electron followed the gradient poorly. In a few test crystals an s electron was worth about −19 mm/s of shift, and a p electron +1."]}, "run_times": {"this_property": ["r²SCAN single point with electric field gradients (8 atoms, 3,087 k-points): 34 s on 16 vCPUs (AMD EPYC).", "r²SCAN single point with electric field gradients (8 atoms, 1,280 k-points): 42 s on 4 vCPUs (AMD EPYC).", "r²SCAN single point (8 atoms, 676 k-points): 47 s on 4 vCPUs (AMD EPYC).", "Together these used 15 vCPU-minutes."]}}